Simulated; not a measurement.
{"formula": "PtAuSe4", "space_group": "C2/m", "property": "optical response and colour of a metal", "method": {"name": "r²SCAN+rVV10", "program": "dft", "known_error": "In our tests on 21 metals, its reflectance near 633 nm missed the measured one by 4 percentage points in the median, but by 19 to 28 in copper, TiN and AuAl₂, and in an earlier test by 38 in VN."}, "notes": ["The spectrum is that of independent particles, without local fields or spin–orbit coupling. The free electrons' damping isn't calculated, but taken as 0.1 eV. The transitions between bands are smeared by 0.1 eV, and their lifetimes, which would smooth peaks and dips, are left out.", "A reflectance is a flat surface's at normal incidence, and the colour is that of its mirror reflection in daylight. They and ε are means over polarisations. The film is free-standing and has that mean ε, and the sunlight is AM1.5G. The sphere is far smaller than the wavelength, and a value for a range is a mean over photon energy.", "Local fields would change ε most for light polarised perpendicular to its layers.", "The lowest plasmon is taken as the first energy at which ε₁ rises through zero with an ε₂ under 2, or under 5 if that zero is sharp. The strongest peak of energy loss can lie far higher. Over 8 eV ε₁ often grazes zero, so the plasmon can be many eV wide, and another zero could have counted. Its energy hasn't been tested against measurement."], "structure": {"cell": {"a": 11.764, "b": 3.79, "c": 6.665, "beta": 123.72}, "sites": [["Pt", "2a", 0, 0, 0], ["Au", "2d", 0, 0.5, 0.5], ["Se", "4i", 0.1488, 0, 0.837], ["Se", "4i", 0.3737, 0, 0.7094]], "relaxed_in": "r²SCAN+rVV10", "starting_structure": "a calculated one from the Alexandria database"}, "values": {"unscreened_plasma_energy_of_free_electrons_eV": 4.87, "least_unscreened_plasma_energy_over_polarisations_eV": 2.55, "polarisation_of_plasmon_and_onset": "in the direction in which the crystal conducts best", "lowest_plasmon_eV": 20.85, "interband_onset_eV": null, "reflectance_percent": {"450 nm": 61, "550 nm": 66, "633 nm": 65, "650 nm": 65}, "permittivity_at_633_nm": {"ε1": -7.6, "ε2": 23}, "interband_ε2": {"0.5 eV": 60, "0.75 eV": 48, "1 eV": 44, "1.25 eV": 39, "1.5 eV": 30, "2 eV": 23, "3 eV": 10, "5 eV": 5.2}, "plasmonic_quality_−ε1/ε2_at_633_nm": 0.33, "colour_CIELAB": {"L*": 85, "a*": -1, "b*": 4, "C*": 4}, "sunlight_absorbed_by_an_opaque_piece_percent": 33, "daylight_through_a_10_nm_film_percent": 21, "width_of_hyperbolic_range_eV": 0.0, "absorption_of_a_small_sphere_in_water_um2_per_um3": {"400 to 700 nm": 16, "700 to 1350 nm": 3.4}, "mean_interband_ε2_from_800_to_2500_nm": 44}, "ground_state": {"method": "r²SCAN+rVV10", "program": "dft", "energy_above_hull_meV_per_atom": 47, "magnetic_order": "none"}, "notes_on_the_results": {"notes": ["The free electrons' plasma energy is 4.87 eV (5.9 at 55° from c, 5.4 along b and 2.6 at 21° from a). The plasmon is given for light polarised in the direction in which the crystal conducts best. That polarisation's ε₁ first rises through zero at 7.17 eV, but with an ε₂ of 3.4 that is too damped to count as a plasmon. With such a loss a zero counts only if its width is under a fifth of its energy, and this one's width is more than that energy. The lowest zero that is sharp, or has little loss, is the plasmon at 20.85 eV.", "For light polarised in the direction in which the crystal conducts best, the ε₂ of the transitions between bands is already over 1 at 0.3 eV, the lowest energy that is looked at, so no onset is given. A clear window, in which it stays under 1 just above the plasmon, is looked for only where the plasmon lies under 5 eV.", "At 633 nm, by axis, ε is −15 + 21i along b, −12 + 18i at 52° from c and 3.9 + 31i at 18° from a. Depending on the polarisation, the reflectance runs from 59 to 70%, a contrast of 11 points.", "The absorption of a small sphere of it in water has no strong, clear peak between 0.5 and 5 eV, but rises to 86 μm² per μm³ by 5 eV. The sphere's plasmon needs ε₁ near −3.5 and a small ε₂.", "From 5.86 eV to 8 eV, the highest that is looked at, ε₁ is negative for one polarisation and positive for another, and that is the widest of several such stretches. But to count as hyperbolic it has to be larger in size than ε₂ in both, and no such range is 0.05 eV wide. Within that stretch it comes nearest at 7.16 eV, where ε is −0.68 + 4.2i at 11° from c and 0.68 + 4.2i along b."]}, "run_times": {"this_property": ["r²SCAN+rVV10 single point with independent-particle optics (6 atoms, 540 k-points, 270-point k-mesh for the optics, 93 bands, k·p interpolation between the k-points): 92 s on 4 vCPUs (AMD EPYC)."]}}